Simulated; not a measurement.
{"material": "amorphous Ge₁₈Se₇₀Te₁₂", "nominal_atomic_percent": {"Ge": 18.0, "Se": 70.0, "Te": 12.0}, "how_its_cells_were_made": "A learned potential (a NEP) cooled 6 melts of about 100 atoms (starting temperature 1200 K) at 0.7 K/ps, under 0.3 GPa, and another, PET-MAD, annealed them. VASP, in r²SCAN+rVV10 without spin, then relaxed each glass's atoms and volume at 0 K. The melts were cooled under a load, which was chosen to bring six trial glasses near their measured densities. So fast a quench leaves more disorder than a real glass has, and the composition may really crystallise or unmix.", "cell": "Number 4 of 6. One cell's values scatter about the glass's.", "atoms_in_the_cell": {"Ge": 18, "Se": 70, "Te": 12}, "structure": {"method": "A learned potential's quench, last relaxed in r²SCAN+rVV10 by our DFT code.", "cubic_cell_side_angstrom": 14.648, "positions_angstrom": {"Ge": [[14.48, 12.69, 6.36], [9.08, 2.24, 4.7], [10.24, 3.14, 8.34], [13.29, 1.52, 13.24], [2.76, 1.25, 3.25], [1.2, 12.41, 9.93], [5.57, 0.61, 4.29], [8.38, 3.97, 11.39], [7.52, 6.54, 14.2], [1.94, 8.08, 3.5], [8.74, 13.31, 4.38], [7.84, 1.14, 12.35], [13.92, 8.37, 1.08], [1.42, 5.21, 7.61], [0.05, 2.1, 1.3], [11.76, 13.07, 14.41], [12.84, 4.47, 5.88], [10.34, 7.2, 0.77]], "Se": [[7.73, 10.02, 11.33], [6.69, 5.31, 12.36], [12.03, 14.37, 12.42], [12.09, 9.0, 11.08], [0.52, 11.29, 11.93], [0.52, 4.62, 5.48], [8.62, 3.53, 6.66], [11.11, 11.89, 6.82], [4.37, 14.33, 2.45], [6.05, 11.45, 2.36], [5.47, 7.46, 0.36], [9.65, 2.61, 12.85], [3.77, 12.59, 14.03], [10.38, 3.67, 3.31], [2.35, 6.4, 10.97], [3.29, 6.09, 3.21], [12.45, 2.46, 0.62], [13.29, 14.61, 9.16], [0.45, 0.75, 3.25], [5.73, 9.95, 8.05], [9.77, 5.03, 9.8], [8.25, 13.54, 11.62], [6.01, 8.47, 11.48], [6.93, 2.33, 10.46], [14.57, 9.33, 10.81], [13.08, 10.52, 1.89], [13.76, 0.27, 6.89], [12.58, 3.31, 7.94], [6.35, 8.3, 6.53], [8.58, 13.27, 1.94], [0.28, 6.58, 12.23], [3.2, 2.88, 1.58], [8.94, 5.25, 0.94], [9.09, 8.28, 13.73], [9.26, 11.25, 5.56], [1.23, 4.13, 1.72], [0.8, 0.9, 14.04], [1.63, 12.62, 4.8], [12.53, 6.75, 14.59], [3.81, 13.61, 7.8], [6.61, 13.49, 5.46], [2.36, 9.72, 1.81], [13.88, 12.31, 0.6], [10.35, 0.27, 5.1], [9.84, 10.5, 2.15], [3.72, 1.66, 5.4], [10.15, 0.9, 9.24], [14.34, 7.29, 3.14], [2.16, 8.9, 5.67], [3.59, 3.37, 9.89], [8.57, 14.53, 7.88], [4.0, 9.64, 11.96], [1.61, 3.08, 8.67], [12.46, 2.94, 4.08], [9.43, 8.54, 8.05], [12.79, 11.47, 5.18], [13.58, 2.98, 11.41], [3.61, 6.13, 7.28], [1.39, 8.53, 14.64], [10.41, 11.28, 13.61], [14.57, 6.83, 8.59], [7.59, 9.77, 2.78], [10.48, 8.33, 2.88], [0.77, 0.06, 10.16], [10.55, 14.49, 1.33], [3.6, 12.31, 9.76], [0.02, 11.24, 8.22], [7.11, 2.19, 3.38], [11.55, 6.45, 6.01], [7.65, 7.0, 8.0]], "Te": [[4.37, 0.09, 12.76], [5.08, 4.14, 7.99], [6.7, 13.73, 9.6], [13.61, 7.91, 6.53], [11.1, 11.25, 11.1], [0.71, 4.15, 12.84], [5.92, 11.34, 14.38], [6.25, 1.2, 14.38], [2.79, 8.69, 9.92], [8.18, 10.71, 8.86], [3.36, 11.36, 6.15], [5.55, 7.12, 2.89]]}}, "density": {"method": "The volume that VASP's r²SCAN+rVV10 gave after the learned potential's quench.", "known_error": "It was about 4% under the measured density in 32 chalcogenide glasses and films.", "g_per_cm3": 4.42}, "thermal_conductivity": {"method": "Calculated by the harmonic theory of Allen and Feldman, in r²SCAN+rVV10 without spin, by our plane-wave PAW DFT code. That relaxed the cell's atoms again at its volume, to 0.003 eV/Å, and found its force constants by perturbation theory, at 300 eV and Γ. They were interpolated to 4×4×4 wavevectors, with the long-ranged forces of the Born charges. A mode's diffusivity sums its couplings to the others by the heat flux, and we gave that sum's delta function a Gaussian's standard deviation of 0.36 meV, which is four spacings of the lower half of the modes. The modes have Bose–Einstein statistics, and the structure is frozen at every temperature. Anharmonicity, the long free paths of sound waves, any electrons' heat and a film's interfaces are left out.", "known_error": "It usually reads low, and it failed its check on changes. For about 35 chalcogenide glasses and films at room temperature, it gave a median of about 0.75 of the measured value, and 0.6 to 1.15 for eight in ten. Most bulk selenides read about 0.7, as did Ge₂Sb₂Te₅, the best-measured film, while one laboratory's films and two Te-rich glasses mostly read high. It followed the changes among bulk Ge–Ga–Se glasses, but among like tellurides it did worse than assuming none. Other temperatures are unchecked, and many such glasses soften or crystallise below 600 K.", "at_300_k_w_per_m_k": 0.125, "along_x_y_and_z_at_300_k_w_per_m_k": [0.144, 0.116, 0.115], "by_temperature_w_per_m_k": {"100 K": 0.115, "150 K": 0.121, "200 K": 0.123, "250 K": 0.124, "300 K": 0.125, "400 K": 0.126, "500 K": 0.126, "600 K": 0.126}}, "dielectric_response": {"method": "Perturbation theory in r²SCAN+rVV10 by our DFT code, on one shifted k-point, with the ions' part from the harmonic modes at Γ. One soft mode can dominate that part in a cell.", "known_error": "These weren't checked against measurements, and defect levels in a quenched cell's gap can inflate them. In 99 chalcogenide cells the electronic constant was a median 6% above that of a method in VASP, and the static one 9%. In this cell, the program warned that the k-points may be too few for this response.", "electronic_dielectric_constant": 8.07, "static_dielectric_constant": 11.6, "mean_born_charges_e": {"Ge": 2.51, "Se": -0.74, "Te": 0.56}}, "run_times": ["r²SCAN+rVV10 relaxation, perturbation theory with a field and Allen–Feldman sums in our DFT code (100 atoms): 1,265 s on 16 vCPUs (AMD EPYC)."]}